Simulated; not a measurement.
{"material": "amorphous SiO₂/largely crystalline HfO₂ with an oxide layer of 50% Ge and 50% Li, at 3.6×10¹⁴ cations/cm²", "family": "thinner and thicker dipole layers between amorphous silica and largely crystalline hafnia", "design": {"dopant": "Li", "codopant": "Ge", "share": 50, "cations": 4}, "added_cations_1e14_per_cm2": {"Ge": 1.81, "Li": 1.81}, "method": "Learned potentials made this structure. NEP89 quenched the two films, and PET-MAD relaxed them, and then, with every mass set to 25 u, melted the middle of the stack at 5000 K, held it at 3200 K for 4.5 ps, cooled it to 1400 K in 9 ps and then to 100 K, and relaxed it. r²SCAN at 500 eV (PAW, Γ point, dipole correction) then relaxed it for up to 12 steps, towards 0.12 eV/Å. Atoms tagged 0 stayed where the potentials put them, and those tagged 2 moved as one body. The undoped stacks' and crystalline oxides' values were calculated beforehand in the DFT code, with the same PAW files. A threshold shift is the vacuum step of a blank, which is the same stack with a layer of HfO₂, less this stack's. The blank's layer has as many cations as this one. What HSE06 adds to the blank is taken from a blank with eight. No cell was tested for whether bonds still join the silica to the hafnia.", "check_against_measurements": "At this dose the method failed its check. With La, Al and Y, mean shifts from the blank were 0.165 V off, where predicting no shift gives 0.166, though the three came out in the measured order. From the stack with no layer, which wasn't the check's zero, they were 0.05 V off. The measured values were interpolated or scaled from other doses, and the other elements and quantities are unchecked at this one. No measured shift was compared for Ge. No measured shift was compared for Li.", "limits": "There is no silicon channel, gate metal or fixed charge, and the layer was put at the interface by hand. The potentials have no explicit long-range electrostatics. PET-MAD's energies favour large dipoles more than r²SCAN's do, so it probably exaggerates differences between layers. The slab's free faces can set its gap. The melt's height is fixed by an assumed volume for each oxide, which the added thickness mostly repeats.", "note": "This is one small glass. Its step scatters from glass to glass by 0.6 to 1.2 V, depending on the layer, so only the mean of many is a prediction. A state's shares are as the DFT code divides it among the atoms, and another division would give other shares.", "zero_of_the_shifts": "The blank only adds HfO₂ to HfO₂, which should shift nothing, yet its vacuum step lies 0.21 ± 0.05 V from that of the stack with no layer, for an unknown cause. So the zero of these shifts is unsure by about that much, and those from the blank were mostly more negative than the measured ones.", "threshold_shift_of_all_cells_V": {"mean": -0.476, "standard_error": 0.076, "cells": 126, "mean_from_the_stack_with_no_layer": -0.257}, "r2SCAN": {"vacuum_step_hafnia_less_silica_eV": -1.407, "slab_gap_eV": 4.136, "highest_filled_state_shares": {"Si": 0.0, "O": 0.96, "Hf": 0.04, "Li": 0.0, "Ge": 0.0}, "lowest_empty_state_shares": {"Si": 0.0, "O": 0.46, "Hf": 0.43, "Li": 0.01, "Ge": 0.1}, "threshold_shift_V": 0.34, "largest_force_left_eV_per_angstrom": 0.109, "dopants": {"Ge": {"effective_coordination_number": 3.95, "oxygen_bond_angstrom": 1.76, "share_of_its_oxygens_on_Si": 0.25, "share_of_its_oxygens_on_Hf": 0.75}, "Li": {"effective_coordination_number": 2.52, "oxygen_bond_angstrom": 1.949, "share_of_its_oxygens_on_Si": 0.4, "share_of_its_oxygens_on_Hf": 0.8}}, "Si_O_Si_bridges": 43, "oxygens_on_one_Si": 10, "O_O_bonds": 0}, "structure_from_the_learned_potentials": {"cell_angstrom": [10.5, 10.5, 27.0], "elements": "Si Si Si O O Si O Si O O O O O Si O Si O Si O O O Si O O Si O O O O O Si Si Si O Si Si O Si O O O O Si O Si O O O O O Si Si O O O Si Si O O O Si O O Si O O O O O O O O Hf O O O Hf O O O O O O O O O O O Hf Hf O O O O Hf O Hf Hf Hf Hf Hf O O O O Hf O Hf O Hf Hf O O O O Hf O O Hf O Hf Hf Hf O O Hf Hf O Hf Hf O O O O Hf O O O O O O O O O O Li Li O Ge O O Ge O", "tags": "100000100111101010100010000011111100110000011010001111111110111101101000122212212212222111111221112121211212122211211122211221112212212111221221111111111", "positions_angstrom": [[4.635, 5.752, 11.47], [4.351, 6.326, 8.63], [2.448, 8.462, 7.781], [2.838, 4.144, 5.941], [7.627, 9.33, 5.083], [5.653, 1.527, 7.53], [5.191, 0.696, 8.835], [7.677, 0.293, 5.778], [6.146, 0.677, 6.211], [0.988, 10.121, 11.575], [9.791, 2.178, 11.952], [3.861, 6.172, 10.133], [4.599, 7.145, 12.293], [7.079, 5.138, 5.884], [9.741, 7.503, 15.47], [1.261, 4.443, 6.191], [1.895, 4.097, 10.492], [0.442, 7.311, 6.132], [5.084, 8.877, 10.219], [1.574, 8.473, 6.398], [0.241, 3.421, 5.39], [9.214, 2.897, 5.706], [7.541, 3.022, 10.965], [8.537, 1.519, 5.047], [8.112, 7.9, 5.713], [5.745, 7.101, 8.472], [7.882, 7.853, 7.334], [10.353, 6.924, 7.583], [9.889, 3.744, 9.839], [9.027, 10.175, 12.274], [0.141, 7.457, 9.178], [10.183, 9.172, 11.717], [7.645, 6.27, 11.299], [0.492, 6.068, 9.903], [7.291, 6.694, 8.323], [4.309, 4.074, 6.62], [6.309, 7.249, 14.874], [0.477, 7.58, 14.368], [3.362, 9.729, 8.129], [4.557, 2.524, 6.932], [8.149, 4.062, 5.322], [8.451, 0.153, 7.196], [8.473, 1.536, 8.064], [9.836, 8.364, 10.329], [4.252, 10.067, 9.468], [7.405, 5.312, 7.475], [1.443, 8.4, 9.036], [3.285, 7.091, 7.695], [7.002, 2.208, 8.134], [9.685, 7.836, 5.279], [5.557, 8.378, 11.715], [9.034, 2.599, 10.58], [8.044, 6.42, 9.707], [4.079, 4.295, 11.945], [6.22, 5.314, 11.359], [9.137, 1.135, 13.026], [2.349, 0.431, 11.858], [9.028, 1.319, 9.557], [10.455, 8.076, 12.911], [4.376, 4.826, 8.054], [2.539, 3.594, 11.909], [7.053, 7.751, 11.653], [3.688, 3.187, 15.931], [0.723, 4.532, 9.432], [0.984, 4.418, 7.811], [3.328, 0.094, 10.648], [2.886, 0.02, 13.335], [9.368, 2.627, 7.304], [1.66, 8.519, 14.949], [7.318, 6.586, 5.149], [1.026, 5.926, 5.553], [5.529, 4.662, 5.694], [0.802, 9.808, 17.784], [3.796, 6.415, 20.13], [6.284, 1.169, 21.89], [3.796, 9.915, 20.132], [7.801, 0.516, 16.688], [6.326, 6.416, 19.933], [1.079, 6.411, 19.954], [0.285, 1.211, 18.2], [6.283, 4.667, 21.887], [3.484, 1.162, 21.95], [7.61, 1.69, 13.359], [8.723, 8.163, 21.953], [1.038, 4.662, 21.91], [6.283, 8.172, 21.883], [9.053, 2.908, 20.138], [8.695, 2.46, 16.476], [4.61, 9.671, 17.495], [7.726, 8.189, 15.703], [4.753, 7.844, 18.273], [9.557, 4.582, 18.301], [7.868, 6.291, 16.774], [6.325, 9.922, 19.929], [2.335, 6.413, 21.533], [7.524, 9.978, 14.769], [9.934, 6.325, 17.346], [6.472, 3.352, 12.61], [10.171, 1.16, 20.433], [0.106, 1.806, 16.135], [7.576, 9.914, 21.518], [1.713, 0.466, 16.098], [1.08, 9.914, 19.952], [4.579, 1.236, 18.089], [2.649, 8.996, 17.586], [2.335, 2.911, 21.533], [8.682, 5.577, 12.23], [10.168, 4.66, 20.436], [6.377, 4.42, 14.307], [7.576, 6.413, 21.52], [2.335, 9.913, 21.534], [9.052, 9.911, 20.136], [6.204, 3.792, 17.246], [9.566, 10.128, 16.612], [6.328, 2.912, 19.93], [3.236, 6.444, 17.907], [4.286, 9.925, 15.478], [7.676, 1.295, 18.474], [7.576, 2.91, 21.519], [3.483, 8.163, 21.949], [4.914, 4.665, 20.414], [2.272, 4.713, 15.253], [7.954, 3.202, 18.211], [1.08, 2.907, 19.951], [3.799, 2.914, 20.134], [6.043, 5.539, 15.819], [5.882, 0.489, 13.992], [3.996, 5.926, 16.042], [4.913, 8.166, 20.412], [4.916, 1.165, 20.413], [6.669, 9.302, 17.092], [1.039, 8.164, 21.91], [8.722, 4.66, 21.951], [0.953, 3.532, 16.039], [10.169, 8.163, 20.435], [5.139, 2.013, 12.986], [10.251, 8.066, 18.269], [1.434, 5.998, 16.975], [1.04, 1.164, 21.91], [8.726, 1.159, 21.952], [10.095, 1.189, 14.309], [9.053, 6.412, 20.141], [3.482, 4.664, 21.948], [3.83, 4.697, 18.426], [6.028, 1.432, 15.881], [10.423, 5.375, 12.73], [2.52, 3.247, 18.596], [2.318, 2.021, 11.84], [4.978, 2.51, 16.829], [5.512, 9.601, 12.708], [2.014, 4.056, 13.348], [2.594, 9.976, 14.947], [1.026, 6.088, 14.259]]}, "structure_after_r2SCAN": {"cell_angstrom": [10.5, 10.5, 27.0], "elements": "Si Si Si O O Si O Si O O O O O Si O Si O Si O O O Si O O Si O O O O O Si Si Si O Si Si O Si O O O O Si O Si O O O O O Si Si O O O Si Si O O O Si O O Si O O O O O O O O Hf O O O Hf O O O O O O O O O O O Hf Hf O O O O Hf O Hf Hf Hf Hf Hf O O O O Hf O Hf O Hf Hf O O O O Hf O O Hf O Hf Hf Hf O O Hf Hf O Hf Hf O O O O Hf O O O O O O O O O O Li Li O Ge O O Ge O", "tags": "100000100111101010100010000011111100110000011010001111111110111101101000122212212212222111111221112121211212122211211122211221112212212111221221111111111", "positions_angstrom": [[4.515, 5.818, 11.444], [4.351, 6.326, 8.63], [2.448, 8.462, 7.781], [2.838, 4.144, 5.941], [7.627, 9.33, 5.083], [5.653, 1.527, 7.53], [5.179, 0.717, 8.843], [7.677, 0.293, 5.778], [6.146, 0.677, 6.211], [0.81, 10.3, 11.365], [9.616, 2.355, 11.931], [3.763, 6.229, 10.101], [4.464, 7.188, 12.288], [7.079, 5.138, 5.884], [9.488, 7.622, 15.279], [1.261, 4.443, 6.191], [1.841, 4.168, 10.399], [0.442, 7.311, 6.132], [4.974, 8.89, 10.207], [1.574, 8.473, 6.398], [0.241, 3.421, 5.39], [9.214, 2.897, 5.706], [7.401, 3.132, 10.832], [8.537, 1.519, 5.047], [8.112, 7.9, 5.713], [5.745, 7.101, 8.472], [7.882, 7.853, 7.334], [10.353, 6.924, 7.583], [9.791, 3.848, 9.788], [8.839, 10.336, 12.102], [0.102, 7.516, 9.152], [10.014, 9.349, 11.552], [7.529, 6.329, 11.301], [0.402, 6.135, 9.912], [7.291, 6.694, 8.323], [4.309, 4.074, 6.62], [6.073, 7.424, 14.697], [0.247, 7.738, 14.209], [3.362, 9.729, 8.129], [4.557, 2.524, 6.932], [8.149, 4.062, 5.322], [8.451, 0.153, 7.196], [8.473, 1.536, 8.064], [9.726, 8.491, 10.178], [4.204, 10.112, 9.466], [7.405, 5.312, 7.475], [1.438, 8.407, 9.033], [3.285, 7.091, 7.695], [7.002, 2.208, 8.134], [9.685, 7.836, 5.279], [5.427, 8.418, 11.712], [8.913, 2.72, 10.519], [8.001, 6.454, 9.731], [3.956, 4.37, 11.918], [6.094, 5.394, 11.284], [8.928, 1.258, 12.924], [2.191, 0.534, 11.731], [9.004, 1.381, 9.569], [10.284, 8.281, 12.76], [4.376, 4.826, 8.054], [2.412, 3.684, 11.838], [6.931, 7.808, 11.657], [3.41, 3.342, 15.742], [0.643, 4.609, 9.396], [0.984, 4.418, 7.811], [3.245, 0.198, 10.589], [2.66, 0.076, 13.213], [9.368, 2.627, 7.304], [1.373, 8.689, 14.89], [7.318, 6.586, 5.149], [1.026, 5.926, 5.553], [5.529, 4.662, 5.694], [0.534, 9.972, 17.611], [3.466, 6.605, 19.943], [5.953, 1.359, 21.702], [3.466, 10.105, 19.945], [7.561, 0.688, 16.527], [5.995, 6.606, 19.746], [0.748, 6.601, 19.767], [-0.006, 1.387, 18.016], [5.952, 4.857, 21.7], [3.153, 1.352, 21.763], [7.404, 1.815, 13.257], [8.393, 8.353, 21.766], [0.707, 4.852, 21.723], [5.953, 8.362, 21.696], [8.722, 3.098, 19.951], [8.438, 2.624, 16.311], [4.374, 9.869, 17.367], [7.48, 8.356, 15.546], [4.483, 8.029, 18.103], [9.27, 4.767, 18.116], [7.597, 6.456, 16.6], [5.995, 10.112, 19.742], [2.004, 6.602, 21.346], [7.292, 10.134, 14.619], [9.681, 6.497, 17.16], [6.293, 3.434, 12.471], [9.84, 1.35, 20.246], [-0.134, 2.003, 15.99], [7.246, 10.104, 21.33], [1.466, 0.663, 15.956], [0.749, 10.104, 19.765], [4.293, 1.442, 17.925], [2.392, 9.185, 17.42], [2.004, 3.101, 21.346], [8.525, 5.624, 12.269], [9.837, 4.85, 20.248], [6.108, 4.553, 14.14], [7.245, 6.603, 21.333], [2.004, 10.103, 21.347], [8.722, 10.101, 19.949], [5.93, 3.974, 17.062], [9.298, 10.255, 16.465], [5.997, 3.102, 19.743], [2.979, 6.642, 17.714], [4.033, 10.097, 15.359], [7.388, 1.486, 18.303], [7.245, 3.1, 21.332], [3.153, 8.352, 21.762], [4.584, 4.855, 20.227], [2.04, 4.892, 15.116], [7.671, 3.383, 18.023], [0.75, 3.097, 19.764], [3.468, 3.104, 19.947], [5.809, 5.705, 15.626], [5.627, 0.615, 13.874], [3.762, 6.101, 15.872], [4.583, 8.356, 20.224], [4.585, 1.355, 20.226], [6.398, 9.486, 16.924], [0.708, 8.354, 21.723], [8.391, 4.85, 21.764], [0.669, 3.746, 15.878], [9.838, 8.353, 20.248], [4.945, 2.085, 12.775], [9.967, 8.233, 18.085], [1.184, 6.19, 16.793], [0.709, 1.354, 21.723], [8.395, 1.349, 21.765], [9.867, 1.265, 14.213], [8.723, 6.602, 19.954], [3.152, 4.854, 21.761], [3.528, 4.874, 18.231], [5.768, 1.607, 15.733], [10.304, 5.363, 12.644], [2.213, 3.439, 18.419], [2.17, 2.12, 11.773], [4.701, 2.693, 16.658], [5.309, 9.662, 12.66], [1.799, 4.203, 13.216], [2.339, 10.123, 14.843], [0.834, 6.263, 14.079]]}, "run_times": ["melt and quench of 2 cells with the learned potential PET-MAD, 64 runs (153 atoms): 1,897 to 5,195 s each on 4 vCPUs (AMD EPYC, Intel Xeon).", "r²SCAN relaxation, 127 runs (153 atoms): 91 to 842 s each on 16 vCPUs (AMD EPYC, Intel Xeon).", "HSE06 single point, 4 runs (153 atoms): 380 to 517 s each on 16 vCPUs (AMD EPYC)."]}